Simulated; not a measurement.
{"title": "Diffusion of Cu through Al, by vacancies", "series": ["Cu in elemental metals, on the host's site", "Guests in Al, on the host's site"], "method": "Plane-wave PAW DFT in our DFT code, in a neutral periodic cell of the ideal crystal, of fixed size, at 0 K, with no zero-point energy or spin–orbit coupling. The learned potential PET-MAD-S 1.6 proposed starting structures, and gives none of the values. r²SCAN relaxed them with quicker settings: a 2×2×2 k-mesh, a smearing of 0.2 eV, coarser grids, larger cores for a host's late metals, and plane waves that fade out around 390 eV. r²SCAN's energies are single points at those structures, on a 9×9×9 mesh (interpolated from a coarser one) with that cutoff at 450 eV and a search for lower electronic and magnetic states, and are extrapolated from a smearing of 0.1 eV to none. PBEsol, RPBE and optB86b-vdW gave single points on the coarse mesh, with spin only where r²SCAN has moments and with those structures stretched to each one's own lattice, and take r²SCAN's correction for the mesh.", "search": "The potential found 3 forms and tried 25 paths between them. r²SCAN then made 4 relaxations, screened the saddles that could matter by single points, and made 4 climbing-image elastic bands, from bent starts. No saddle's vibrations were calculated. The search allows one vacancy, within 5.1 Å of the guest, and at most one host atom on a wrong site, so it leaves out clusters of vacancies. This is diffusion through the perfect lattice, while in a real film grain boundaries are often much faster.", "definitions": "The migration barrier is the highest saddle of the lowest path found on which the guest can travel without end, over the defect's lowest form. The pair has to travel as a whole, so the vacancy must also get round the guest, or leave it and come back. A binding energy is positive where the two attract. The activation energies are the highest saddle over the lone guest on its site, with and without the cost of making the vacancy, and hold at low temperature while few guests are paired. But where a vacancy costs less than the binding energy, most guests on these sites are paired in equilibrium, so the one with equilibrium vacancies counts from the pair, and equals the migration barrier. Clusters aren't allowed for. A guest that prefers another sort of site has to pay that difference too. A removed host atom joins the host. A relaxation volume is by how much the defect would swell a free crystal, and directions are on the conventional cell's three axes.", "known_errors": "Against measurements, the main method's activation energies were 7% off on average (0.23 eV, and at worst 32% too low, for Pt in Pt) for self-diffusion in 9 metals, and 6% off on average (0.22 eV, and at worst 17% too high, for Al in Zr) for 14 solutes in Ni, W, Ti and Zr. Differences between guests in one host were off by 0.28 eV, which is 74% of their mean size, and 10 of the 11 over 0.3 eV had the right sign. That misses our mark for the differences. The barrier wasn't checked apart from the other terms. In tests, a final mesh 1.6 times as dense moved 9 barriers by 0.01 eV on average (0.4% of their size, and 0.03 eV at most), and 21 vacancies' formation energies by 0.03 eV on average (1.4% of their size, and 0.13 eV at most). Cells of twice the size moved 14 barriers by 0.09 eV on average (3.0% of their size, and 0.39 eV at most), and 12 vacancies' formation energies by 0.07 eV on average (2.3% of their size, and 0.29 eV at most). VASP in our DFT code's place moved 7 barriers by 0.01 eV on average (0.3% of their size, and 0.02 eV at most), and 4 vacancies' formation energies by 0.01 eV on average (0.3% of their size, and 0.02 eV at most). The search can miss a lower path or form. Of 53 routes that a test searched again, twice as hard and with other potentials, 4 ended with a saddle or a resting form over 0.1 eV lower, and 2 with one that much higher, by up to 23% of the barrier. Binding energies are less sure in proportion. The denser mesh moved 7 of them by 0.03 eV on average (9% of their size, and 0.06 eV at most), and the larger cells moved 10 by 0.04 eV (10%, and 0.14 eV at most).", "host": {"name": "Al", "structure": "face-centred cubic", "space_group": "Fm-3m (225)", "r²SCAN lattice constants, Å": [3.995, 3.995, 3.995], "r²SCAN bulk modulus, GPa": 91, "supercell": "108 sites, at least 11.98 Å from their images"}, "values": {"migration barrier, eV": {"r²SCAN": 0.65, "PBEsol": 0.59, "RPBE": 0.51, "optB86b-vdW": 0.51}, "vacancy's formation energy, eV": {"r²SCAN": 0.73, "PBEsol": 0.69, "RPBE": 0.55, "optB86b-vdW": 0.52}, "activation energy with equilibrium vacancies, eV": {"r²SCAN": 1.38, "PBEsol": 1.31, "RPBE": 1.09, "optB86b-vdW": 1.08}, "binding energy of the lowest pair, eV": {"r²SCAN": 0.01, "PBEsol": -0.03, "RPBE": -0.03, "optB86b-vdW": -0.05}, "activation energy at a fixed concentration of vacancies, eV": {"r²SCAN": 0.65, "PBEsol": 0.62, "RPBE": 0.54, "optB86b-vdW": 0.56}, "r²SCAN binding energy of a pair 4.89 Å apart, partly with the quicker settings, eV": 0.0, "the path's highest hop that moves the guest": {"in which": "the guest moves 3.01 Å", "its top over the lowest pair, eV": {"r²SCAN": 0.65, "PBEsol": 0.59, "RPBE": 0.51, "optB86b-vdW": 0.51}}, "directions": "That barrier is for travel in all three dimensions.", "agreement": "r²SCAN, PBEsol, RPBE and optB86b-vdW put the migration barrier from 0.51 to 0.65 eV, a spread of 22% of r²SCAN's value."}, "rates": {"about": "Each is log₁₀ of a rate in s⁻¹, as ν exp(−E/kT) with that functional's energy. ν is 2.3 THz, the frequency in a sine-shaped well of the limiting hop's r²SCAN height, length and mass. That leaves out the entropy and the number of equivalent hops, which can add two or more decades, and an error of 0.1 eV is 0.75 decades at 400 °C.", "one pair's passages over the highest saddle": {"100 °C": {"r²SCAN": 3.5, "PBEsol": 4.4, "RPBE": 5.5, "optB86b-vdW": 5.5}, "400 °C": {"r²SCAN": 7.5, "PBEsol": 7.9, "RPBE": 8.5, "optB86b-vdW": 8.6}, "800 °C": {"r²SCAN": 9.3, "PBEsol": 9.6, "RPBE": 10.0, "optB86b-vdW": 10.0}}, "one guest atom's, with equilibrium vacancies": {"100 °C": {"r²SCAN": -6.3, "PBEsol": -5.3, "RPBE": -2.3, "optB86b-vdW": -2.2}, "400 °C": {"r²SCAN": 2.0, "PBEsol": 2.6, "RPBE": 4.2, "optB86b-vdW": 4.3}, "800 °C": {"r²SCAN": 5.9, "PBEsol": 6.2, "RPBE": 7.3, "optB86b-vdW": 7.3}}}, "the lowest form, in r²SCAN": {"form": "The guest is on a site of Al, 0.09 Å from its centre. Empty site: Al (2.9 Å from the guest).", "guest's nearest atoms' distances, Å": {"Al": [2.71, 2.74, 2.74, 2.74, 2.74, 2.78, 2.79, 2.79, 2.79, 2.79, 2.79]}, "guest's moment, μB": 0.0, "relaxation volume, Å³": -9.7, "atoms around the guest (x y z from it, Å)": "Al -1.92 0.00 -1.92; Al -1.91 1.97 0.06; Al 0.06 1.97 -1.91; Al -1.91 -1.97 0.06; Al 0.06 -1.97 -1.91; Al -1.91 0.00 2.03; Al 2.03 0.00 -1.91; Al 0.09 1.92 2.03; Al 2.03 1.92 0.09; Al 0.09 -1.92 2.03; Al 2.03 -1.92 0.09"}, "the highest saddle, in r²SCAN": {"on a hop in which": "the guest moves 3.01 Å", "guest's nearest atoms' distances, Å": {"Al": [2.47, 2.47, 2.49, 2.5, 2.99, 2.99, 3.1, 3.1]}, "guest's moment, μB": 0.0, "relaxation volume, Å³": -5.2, "atoms around the guest (x y z from it, Å)": "Al 0.96 -2.06 -0.96; Al 0.96 2.07 -0.96; Al -1.02 -2.04 1.02; Al -1.02 2.04 1.02; Al 0.89 0.00 -2.86; Al 2.86 0.00 -0.89; Al -2.94 0.00 0.97; Al -0.97 0.00 2.94"}, "path": {"about": "Energies here are r²SCAN's with the quicker settings, over form A, which is the lowest with the final ones. These hops can be repeated without end, and each round advances the guest by 1.41 Å along [1 -1 0] on average.", "forms": {"A": {"energy, eV": 0.0, "form": "The guest is on a site of Al, 0.09 Å from its centre. Empty site: Al (2.9 Å from the guest)."}}, "hops": [{"from": "A", "to": "A", "in which": "an atom of Al moves 2.67 Å", "top, eV": 0.6}, {"from": "A", "to": "A", "in which": "the guest moves 3.01 Å", "top, eV": 0.65}]}, "run_times": ["r²SCAN relaxation of the perfect supercell, in our DFT code (108 atoms): 19 s on 16 vCPUs (AMD EPYC).", "r²SCAN single points at the full cutoff, on the fine mesh with a search for lower electronic states, and on the coarse mesh, in our DFT code, 7 runs (107 to 108 atoms): 19 to 28 s each on one H100.", "single points in PBEsol, RPBE, optB86b-vdW, in our DFT code, 4 runs (107 to 108 atoms): 8 to 19 s each on one H100.", "relaxations of a reference crystal or molecule in each functional, in our DFT code, 4 runs (1 atoms): 5 to 11 s each on 8 vCPUs (AMD EPYC).", "a search for forms and paths with the learned potential PET-MAD-S 1.6, which only proposes structures (107 atoms): 479 s on 8 vCPUs (AMD EPYC).", "a stretch of the search for the lowest path, which is many r²SCAN relaxations and elastic bands, in our DFT code (107 atoms): 95 s on one H100.", "a search for single sites' forms with the learned potential PET-MAD-S 1.6, which only proposes structures, 2 runs (107 to 108 atoms): 86 to 176 s each on 4 vCPUs (AMD EPYC).", "r²SCAN relaxations of one site, in our DFT code, 2 runs (107 to 108 atoms): 16 to 36 s each on 8 vCPUs (AMD EPYC, AMD EPYC 9755)."]}